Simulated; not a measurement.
{"formula": "Ag8Zn", "space_group": "I4/mmm", "property": "plasma frequency and Fermi velocity", "method": {"name": "r²SCAN", "program": "The DFT code and BoltzTraP2 26.3.1", "known_error": "In our tests on 28 metals, its plasma frequencies missed the measured ones by 13% in the median and were mostly too high, most of all in the magnets Fe and FeSn, at 1.7 and 2.6 times the measured."}, "notes": ["BoltzTraP2 interpolated the bands from 5832 irreducible k-points. The sums over the Fermi surface are at 300 K, without spin–orbit coupling. The plasma frequency is Drude's, unscreened. All electrons are taken to have one mean free path λ, which isn't calculated. Correlations that make electrons heavier are left out."], "structure": {"cell": {"a": 8.642, "c": 4.075}, "sites": [["Ag", "8h", 0.336, 0.336, 0], ["Ag", "8i", 0.3309, 0, 0], ["Zn", "2a", 0, 0, 0]], "relaxed_in": "r²SCAN", "starting_structure": "a calculated one from the Alexandria database"}, "values": {"plasma_frequency_eV": 8.09, "rms_fermi_velocity_1e5_m_per_s": 12.7, "resistivity_times_mean_free_path_1e-16_ohm_m2": 9.89, "lowest_plasma_frequency_eV": 7.98, "highest_plasma_frequency_eV": 8.31, "resistivity_times_mean_free_path_along_best_axis_1e-16_ohm_m2": 9.35, "resistivity_times_mean_free_path_along_worst_axis_1e-16_ohm_m2": 10.2}, "ground_state": {"method": "r²SCAN", "program": "dft", "energy_above_hull_meV_per_atom": 8, "magnetic_order": "none"}, "notes_on_the_results": {"notes": ["The plasma frequency is 7.98 eV in the ab plane and 8.31 along c, with a root mean square of 8.09. On their own k-mesh, these sums have 0.26 states per eV and atom at the Fermi level.", "The resistivity times λ is 10.2 × 10⁻¹⁶ Ω m² in the ab plane and 9.35 along c, with a harmonic mean of 9.89."]}, "run_times": {"this_property": ["r²SCAN single point with band energies (9 atoms, 320 k-points, bands at 78 k-points): 19 s on 4 vCPUs (AMD EPYC).", "r²SCAN single point with band energies, 18 runs (9 atoms, 320 k-points): from 10 s (bands at 357 k-points) to 23 s (bands at 833 k-points) on 16 vCPUs (AMD EPYC), summing to 5.2 min.", "BoltzTraP2, band interpolation and Boltzmann transport, 5 runs (9 atoms): from 13 s (6 bands, 150 irreducible k-points) to 48 s (6 bands, 2,112 irreducible k-points) on 4 vCPUs (AMD EPYC), summing to 1.9 min.", "BoltzTraP2, band interpolation and Boltzmann transport (9 atoms, 6 bands, 5,832 irreducible k-points): 3.1 min on 32 vCPUs (AMD EPYC).", "Together these used 3.2 vCPU-hours."]}}